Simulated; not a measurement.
{"formula": "Y2HfRh5Ga2", "space_group": "P4/mbm", "property": "Bader charges", "method": {"name": "r²SCAN, with Bader's analysis of the density", "program": "our DFT code", "known_error": "In our tests on over 100 crystals, our DFT code's and VASP's mean charges of an element differed by 0.01 e in the median, and by about 0.3 e at most, in perchlorates, where our DFT code's match a calculation with all the electrons."}, "notes": ["Sites are numbered by element in the order of the structure's list, and are given only where an element's atoms differ by 0.05 e or more.", "A Bader charge is not an oxidation state: in a salt it's usually smaller, and in an alloy it also counts how the atoms share the space.", "Our own script averages the atoms' charges, and gives any maximum of the density on a bond between two like atoms of a non-metal or metalloid to those atoms.", "Electrons between the atoms, as in an electride, count as an atom's unless the density has a maximum there.", "The values leave out spin–orbit coupling."], "structure": {"cell": {"a": 9.878, "c": 3.515}, "sites": [["Y", "4g", 0.173, 0.673, 0], ["Hf", "2a", 0, 0, 0], ["Rh", "2c", 0, 0.5, 0.5], ["Rh", "8j", 0.0675, 0.207, 0.5], ["Ga", "4g", 0.3758, 0.8758, 0]], "relaxed_in": "r²SCAN", "starting_structure": "a calculated one from the Alexandria database"}, "values": {"mean_charges_e": {"Y": 1.74, "Hf": 1.67, "Rh": -1.12, "Ga": 0.23}, "charges_of_unlike_sites_e": {"Rh1": -0.99, "Rh2": -1.15}, "mean_basin_volumes_Å3": {"Y": 14.3, "Hf": 13.7, "Rh": 20.9, "Ga": 12.3}}, "ground_state": {"method": "r²SCAN", "program": "our DFT code", "energy_above_hull_meV_per_atom": 11, "magnetic_order": "none"}, "run_times": {"this_property": ["Our DFT code, r²SCAN single point with Bader charges (20 atoms, 252 k-points): 30 s on 16 vCPUs (Intel Xeon)."]}}